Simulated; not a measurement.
{"formula": "MnFe14Al", "space_group": "Cmmm", "property": "magnetic moments under pressure", "method": {"name": "r²SCAN, from cells of slightly less and more volume with the shape and atoms relaxed, at 0 K", "program": "dft", "known_error": "In our tests of r²SCAN on three strongly magnetic metals, the net moment's fall with pressure was within 12% of the measured one in two of them, but three times too small in YFe₂, and in 29 crystals whose d ln m/d ln V was 1 or more, another meta-GGA found no magnetic order in half, and typically differed by a factor of two in the rest."}, "notes": ["The remaining notes are on the crystal's structure and ground state.", "r²SCAN puts the magnetic metals Cr, Fe and Co too low in energy beside many of their compounds, so one that has been made can seem unstable, most of all where that element is among its competing phases.", "r²SCAN can give a metal moments that are too large, or that the real one lacks, and can choose the wrong order."], "structure": {"cell": {"a": 5.786, "b": 8.149, "c": 8.108}, "sites": [["Mn", "2a", 0, 0, 0], ["Fe", "2c", 0.5, 0, 0.5], ["Fe", "2d", 0, 0, 0.5], ["Fe", "4e", 0.25, 0.25, 0], ["Fe", "4f", 0.25, 0.25, 0.5], ["Fe", "8n", 0, 0.25, 0.2468], ["Fe", "8o", 0.249, 0, 0.2581], ["Al", "2b", 0.5, 0, 0]], "relaxed_in": "r²SCAN", "starting_structure": "a calculated one from the Alexandria database"}, "values": {"log_moment_slope_with_log_volume": 0.64, "hydrostatic_bulk_modulus_GPa": 158}, "ground_state": {"method": "r²SCAN", "program": "dft", "energy_above_hull_meV_per_atom": 37, "magnetic_order": "ferromagnetic"}, "notes_on_the_results": {"notes": ["With 2% less and more volume (steps of 0.02 in ln V), and the shape and atoms relaxed, in the same magnetic order, the pressure changes by +3.47 and −2.86 GPa, which is a bulk modulus of 158 GPa. Each 1% of volume changes a by 0.36%, b by 0.36% and c by 0.28%.", "The integral of the spin density's size, which is 2.76 μB per atom, changes by −1.14% when squeezed and by +1.41% when stretched, so d ln m/d ln V is 0.64. The net moment changes by −0.362 and +0.529 μB per formula unit."]}, "run_times": {"this_property": ["r²SCAN relaxation in a fixed cell, 8 runs (16 atoms, 500 k-points, spin-polarised): from 45 s (3 steps) to 72 s (4 steps) on 16 vCPUs, summing to 7.2 min."]}}